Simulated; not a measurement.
{"step": "Hf(N(CH3)2)3(NH2)* → Hf(N(CH3)2)3* + NH2*", "face": "HfN(100)", "about": "Part of a network of reactions for the thermal atomic layer deposition of HfN on itself. The slab was cut from the crystal at rev-vdW-DF2's lattice (a = 4.529 Å), and is 6.9 Å thick, with its lowest 50% of atoms held and Hf and N outermost. In rev-vdW-DF2 it had the lowest surface energy of 6 endings with the film's own formula, of 6 low-index faces that aren't polar, each in its smallest cell. In rev-vdW-DF2's tests of this slab with Cl, CO and an adatom, a finer k-mesh than the energies' moved an energy of adsorption by up to 0.02 eV (1.1%), a wider cell (where the site was the same) by 0.01 eV (0.6%), and more held layers by 0.07 eV (3.0%), where the percentages are of those energies' mean size. Its low work function can bring the program's warning of density in the vacuum, but 7.5 Å more vacuum moved the energies of NH₃, NH₂ and Br by at most 0.001 eV (0.1% of their binding). Vibrations are taken on a rigid slab, so by the reduced mass the stretch of a bond to one of its N, other than H's, can be a quarter or more too low.", "method": "Plane-wave PAW DFT in our DFT code. rev-vdW-DF2 made the structures and vibrations, from starts that learned potentials proposed, and r²SCAN+rVV10, optB88-vdW and RPBE are single points on those structures. optB88-vdW is close kin to rev-vdW-DF2, so their agreement shows little, and RPBE has no dispersion, so it binds large fragments too weakly. A star marks what is adsorbed. Each fragment is alone in its cell on a clean face, where a film that grows is crowded and rough. Energies are electronic, with no zero-point energy unless they say so. The slab is Hf60N60, with its lowest 60 atoms held, in a cell of 1.54 nm² by 27.5 Å, with a dipole correction. Its k-mesh is 2×2 shifted for structures and 3×3 shifted for energies, which are extrapolated from a Gaussian smearing of 0.2 eV. Each energy had a search for lower electronic states. rev-vdW-DF2's also tested for a magnet, and the other methods have spin only where it found one. Wavenumbers are with the slab held still, so by the reduced mass the stretch of a bond to one of its atoms is too low, by up to about half where that atom is much the lighter. Reactants and products are each at their lowest found, and apart, from runs that aren't among those timed here. Atoms count as bonded within 1.22 times the sum of their covalent radii plus 0.1 Å, and hollows of different stacking aren't told apart.", "search": "The learned potential PET-MAD began 18 scans and 40 guesses with the bonds half made, and refined the lowest, which it also tried at 24 other places. Another learned potential climbed from 32 copies of the lowest tops. DFT tried 3 of the lowest paths, and a lower one may exist. Moves between sites and conformers are taken to be faster than the step. One calculator jumped between all these structures, which is the likely cause of any warning on its trajectory's energy.", "known_errors": ["Against 15 barriers of small molecules on Ru, Rh, Ir and NiAl, derived from measurements (three are those of functionals that match molecular beams, one of them RPBE), the mean absolute error was 0.41 eV (46% of the mean size) in rev-vdW-DF2, 0.50 (55%) in r²SCAN+rVV10, 0.35 (39%) in optB88-vdW and 0.16 (18%) in RPBE. On average rev-vdW-DF2 put the 7 from the gas 0.56 eV (77%) too low, the 5 splittings on the surface 0.29 eV (31%) too low and the 3 recombinations 0.28 eV (22%) too high. In rev-vdW-DF2, 29 differences between them of over 0.2 eV (0.87 on average) were 58% off, and 86% had the right sign. So rev-vdW-DF2 missed our pass mark (0.2 eV and 25%, with differences under 50% off and 85% right in sign). RPBE met it. Trends between faces are barely tested. No measured case had a halogen, a precursor or a large ligand, or was on Mo or a silicide.", "In all 26 whole reactions that were checked against tabulated enthalpies (of metal halides, carbonyls and RuO₄), all four methods put the way from the gaseous precursor to the film too far uphill, by a mean 1.6 to 1.9 eV a molecule (47% to 57% of the mean size). Their spread doesn't show this error, and how it's shared among the steps is unknown.", "A random 162 steps were searched again on PET-MAD alone, about three times as hard and from another seed. In rev-vdW-DF2 its top was over 0.1 eV lower (about 14% of a typical barrier) in 24, and that much higher in 11. Only 10 of the lower ones were converged saddles that lead to the products, and those were at most 0.5 eV lower.", "As a test of the program alone, VASP made r²SCAN+rVV10 single points on the same structures for 1099 steps of smaller fragments without spin. Its barriers differed from our DFT code's by a mean 0.004 eV (0.6% of their mean size), and by at most 0.03."], "outcome": "The top is a saddle that was converged on DFT's forces, with a negative curvature along its mode. DFT relaxations from its two sides gave the structures before and after it. Those could stop at 0.05 eV/Å, so either may be a shelf and no true minimum.", "top_above_the_reactants_eV": {"rev-vdW-DF2": 1.23, "r²SCAN+rVV10": 1.23, "optB88-vdW": 1.18, "RPBE": 1.05, "range": "0.18 eV, 15% of their mean size (0.05 eV without RPBE)"}, "reaction_energy_eV": {"rev-vdW-DF2": 0.87, "r²SCAN+rVV10": 0.83, "optB88-vdW": 0.83, "RPBE": 0.64, "range": "0.23 eV, 29% of their mean size (0.04 eV without RPBE)", "signs": "agree"}, "rates": {"about": "By transition-state theory, at kT/h over the highest in free energy of the top and the two sides, with no tunnelling, diffusion or count of equivalent paths. Where two fragments meet, a constant is per site, and is to be multiplied by both coverages. The adsorbate's atoms vibrate harmonically on a rigid slab, with imaginary modes and those under 50 cm⁻¹ raised to that, which understates the entropy of what is loosely bound.", "°C": [200, 300, 400], "forward": {"rev-vdW-DF2_zero_point_change_to_the_top_eV": -0.05, "rev-vdW-DF2_prefactor_over_the_top_at_300_°C_per_s": "3.3e+13", "log10_rate_constant_per_s": {"rev-vdW-DF2": [0.9, 3.2, 4.8], "r²SCAN+rVV10": [0.9, 3.2, 4.7], "optB88-vdW": [1.5, 3.6, 5.2], "RPBE": [2.9, 4.8, 6.1], "range": [2.0, 1.6, 1.4], "range_without_RPBE": [0.6, 0.4, 0.5]}}, "backward": {"rev-vdW-DF2_zero_point_change_to_the_top_eV": -0.02, "rev-vdW-DF2_prefactor_over_the_top_at_300_°C_per_s": "7.5e+12", "log10_rate_constant_per_s": {"rev-vdW-DF2": [9.2, 9.9, 10.3], "r²SCAN+rVV10": [8.7, 9.5, 10.0], "optB88-vdW": [9.3, 10.0, 10.4], "RPBE": [8.8, 9.5, 10.0], "range": [0.6, 0.5, 0.4], "range_without_RPBE": [0.6, 0.5, 0.4]}}}, "in_rev-vdW-DF2": {"apart": {"Hf(N(CH3)2)3(NH2)*": "Hf to 4 Hf and 1 N; N to 1 Hf (×3)", "Hf(N(CH3)2)3*": "Hf to 4 Hf and 1 N; N to 1 Hf (×2)", "NH2*": "N to 2 Hf"}, "along_the_path": {"before": {"eV_against_the_top_on_the_structures_mesh": -1.25, "parting_Hf1–N29_Å": 2.25, "bonded": "Hf to 4 Hf and 1 N; N to 1 Hf (×3)"}, "top": {"eV_against_the_top_on_the_structures_mesh": 0.0, "parting_Hf1–N29_Å": 3.63, "bonded": "Hf to 4 Hf and 1 N; N to 1 Hf (×3)"}, "after": {"eV_against_the_top_on_the_structures_mesh": -0.2, "parting_Hf1–N29_Å": 4.16, "bonded": "Hf to 4 Hf and 1 N; N to 1 Hf (×2); N to 2 Hf"}}, "at_the_top": {"bonds_to_the_slab_Å": {"Hf1–N(s)": [2.25], "Hf1–Hf(s)": [3.0, 3.24, 3.27, 3.57], "N6–Hf(s)": [2.31], "N15–Hf(s)": [2.31], "N29–Hf(s)": [2.2]}, "own_bonds_Å": {"Hf1–N6": 2.29, "C2–N6": 1.47, "N6–C7": 1.47, "Hf1–N15": 2.27, "C11–N15": 1.47, "N15–C16": 1.48, "Hf1–N24": 2.04, "C20–N24": 1.44, "Hf1–C25": 2.79, "N24–C25": 1.45}, "bader_charge_e": -1.08, "bader_charges_e": {"Hf1": 1.63, "C2": 0.3, "N6": -1.21, "C7": 0.29, "C11": 0.31, "N15": -1.22, "C16": 0.29, "C20": 0.37, "N24": -1.16, "C25": 0.31, "N29": -1.27}, "work_function_eV": {"clean": 2.87, "with_it": 2.83}, "d_band_centre_of_the_bonded_atoms_when_clean_eV": 1.44, "largest_move_of_a_slab_atom_Å": 0.21, "wavenumbers_cm-1": "93i 45 52 62 67 85 95 102 111 147 150 166 174 182 203 217 228 230 250 251 272 286 289 293 304 312 326 397 405 421 468 472 490 495 535 577 888 891 902 1024 1025 1044 1057 1063 1065 1088 1097 1113 1114 1115 1161 1199 1200 1239 1363 1369 1381 1385 1391 1396 1404 1407 1410 1422 1423 1431 1433 1439 1442 1445 1453 1462 1507 2739 2776 2780 2813 2819 2823 2841 2844 2859 2874 2882 2896 2899 2967 2988 2999 3013 3020 3350 3441", "structure_Å": "Hf1 0.00 0.00 2.28; C2 2.91 -0.73 2.85; H3 2.91 0.32 2.52; H4 3.87 -1.21 2.52; H5 2.92 -0.75 3.96; N6 1.76 -1.47 2.30; C7 1.79 -2.81 2.89; H8 1.03 -3.46 2.44; H9 1.64 -2.79 3.99; H10 2.79 -3.28 2.73; C11 -3.17 -0.14 2.95; H12 -3.08 -1.18 2.61; H13 -3.08 -0.13 4.06; H14 -4.20 0.22 2.72; N15 -2.15 0.71 2.33; C16 -2.25 2.05 2.93; H17 -3.23 2.52 2.69; H18 -1.44 2.70 2.55; H19 -2.17 2.01 4.03; C20 1.26 2.34 4.24; H21 2.19 2.16 4.82; H22 0.61 2.99 4.87; H23 1.52 2.89 3.32; N24 0.61 1.11 3.89; C25 0.21 0.32 5.05; H26 -0.51 0.85 5.70; H27 1.08 0.02 5.67; H28 -0.29 -0.62 4.73; N29 -1.37 -3.35 2.01; H30 -2.24 -3.76 2.36; H31 -0.80 -3.13 2.83; Hf(s) -2.21 0.81 0.02; Hf(s) 0.94 1.66 -0.03; Hf(s) -1.45 -2.38 0.04; Hf(s) 1.73 -1.51 -0.01; N(s) -0.26 -0.38 0.08"}}, "notes": ["Whatever has over nine atoms other than H is in a wider cell than the rest. Each energy is taken against its own cell's clean slab."], "run_times": ["a search for a fragment's poses with the learned potential PET-MAD (151 atoms): 1,229 s on 16 vCPUs (AMD EPYC).", "a search for a step's saddles with the learned potential PET-MAD (151 atoms): 1,966 s on 16 vCPUs (Intel Xeon).", "rev-vdW-DF2 search for a saddle and its ends in our DFT code, with the learned potential PET-MAD choosing the steps, 2 runs (151 atoms): 1,865 to 3,834 s each on 16 vCPUs (AMD EPYC, Intel Xeon).", "rev-vdW-DF2 relaxation of a slab in our DFT code (120 atoms): 125 s on 16 vCPUs (AMD EPYC).", "a run of our DFT code that needed more memory, 2 runs (120 to 151 atoms): 345 to 467 s each on 16 vCPUs (AMD EPYC, Intel Xeon).", "rev-vdW-DF2 single point on a slab in our DFT code, with a search for lower electronic states, 2 runs (120 to 151 atoms): 1,102 to 1,114 s each on 32 vCPUs (Intel Xeon).", "r²SCAN+rVV10 single point on a slab in our DFT code, with a search for lower electronic states, 2 runs (120 to 151 atoms): 792 to 994 s each on 16 vCPUs (AMD EPYC, Intel Xeon).", "optB88-vdW single point on a slab in our DFT code, with a search for lower electronic states, 2 runs (120 to 151 atoms): 290 to 323 s each on 16 vCPUs (AMD EPYC, Intel Xeon).", "RPBE single point on a slab in our DFT code, with a search for lower electronic states, 2 runs (120 to 151 atoms): 222 to 226 s each on 16 vCPUs (AMD EPYC, Intel Xeon).", "rev-vdW-DF2 single point on a slab in our DFT code, with a search for lower electronic states (120 atoms): 122 s on 16 vCPUs (AMD EPYC).", "searches for saddles and their ends with a learned potential, and not DFT (151 atoms): 24 s on one shared H100.", "rev-vdW-DF2 force constants of an adsorbate by finite differences in our DFT code, 6 runs (151 atoms): 1,616 to 3,658 s each on 16 vCPUs (AMD EPYC, Intel Xeon)."]}